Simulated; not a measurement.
{"material": "monolayer MoSi₂N₄ on Os(0001)", "family": "contacts to monolayer semiconductors", "design": {"channel": "MoSi2N4", "contact": "Os", "face": null}, "system": "monolayer MoSi₂N₄ on Os(0001)", "channel": "MoSi₂N₄", "contact": "Os", "contact_structure": "hcp", "contact_face": "(0001)", "method": "One unstrained sheet on a slab of the contact, relaxed in r²SCAN+rVV10 by our DFT code, with 0.1 eV of Gaussian smearing, from a structure that the learned potential PET-MAD had chosen and relaxed. The free sheet's HSE06 band edges, with spin–orbit shifts from r²SCAN in VASP, are placed by the electrostatic potential at the sheet's innermost atoms. The values are the cells' weighted mean.", "check_against_measurements": {"summary": "Against published spectra of 18 monolayers on clean conductors (such as those of Bruix et al.), hole barriers were 0.20 eV off (root mean square, and 0.64 at worst), and the change from one channel to another 0.13 eV off, while three monolayer transistors' electron barriers (Xing et al. and Liu et al.) were 0.16 to 0.63 eV under the calculated ones. The change from one contact to another is much less sure: in those spectra it was 0.23 eV off, no better than predicting no change (0.20), and in devices, mostly of thicker flakes that were calculated as one sheet, it was 0.34 eV off against 0.42, a gain that rests on one laboratory's series, with only 5 of 14 large calculated changes measured at half their size or more. One more measured contact gave no result, as its relaxation didn't settle. A later comparison, with one spectrum each of MoSSe, WSSe, PtTe₂, phosphorene, arsenene and PbI₂ (such as that of Sakano et al.), was worse: their hole barriers were 0.38 eV off (0.73 for phosphorene), and a change of channel 0.41 eV, against 0.73 for predicting none. Beyond those, only the dichalcogenides of Mo and W, PtSe₂, InSe and GaSe were compared. The other properties, the metallic compounds and most of the other contacts weren't.", "properties": {"electron barrier": {"bar": "missed, with an error of 0.23 eV in a change of contact in spectra, against 0.20 for predicting no change, though it met the bar in devices and, over all the spectra, for a change of channel", "least_change_taken_as_resolved": "0.45 eV"}, "hole barrier": {"bar": "missed, with an error of 0.23 eV in a change of contact in spectra, against 0.20 for predicting no change, though it met the bar in devices and, over all the spectra, for a change of channel", "least_change_taken_as_resolved": "0.45 eV"}}, "failed": {"a barrier's change between two contacts, against spectra": "an error in a change of 0.23 eV, against a bar of 0.40 and 0.20 for predicting no change, though it beat that against devices"}}, "limits": "This is an ideal, clean and static contact to an undoped sheet, unlike a metal that is evaporated straight onto one. The free sheet's edges are moved rigidly, which leaves out the contact's screening of the gap and the mixing of their states. Barriers read from transistors can be far lower. Only pure Fe, Co and Ni have spin, and no charge density wave is looked for, though a contact's free top layer can relax into one. The sheet can shift one thin slab's work function by up to about 0.3 eV.", "definitions": "The electron barrier is the sheet's conduction edge less the Fermi level, and the hole barrier the Fermi level less its valence edge. The spacing is between the two facing planes of atoms. The work of separation parts the two without letting either relax.", "free_sheet": {"structure": "MoSi₂N₄ type (α₁)", "lattice_A": [2.889, 2.889], "ionisation_energy_eV": 5.873, "electron_affinity_eV": 3.496}, "values": {"electron_barrier_eV": 1.009, "hole_barrier_eV": 1.368, "work_function_of_slab_underside_eV": 5.399, "vacuum_level_change_on_adding_sheet_eV": -0.896, "rigid_work_of_separation_J_per_m2": 0.446, "spacing_between_outer_planes_A": 3.437}, "cells": [{"contact_thickness": "5 planes", "contact_strains": [0.0164, 0.0164], "area_A2": 86.75, "weight": 0.5, "values": {"electron_barrier_eV": 0.932, "hole_barrier_eV": 1.445, "work_function_of_slab_underside_eV": 5.375, "vacuum_level_change_on_adding_sheet_eV": -0.947, "rigid_work_of_separation_J_per_m2": 0.451, "spacing_between_outer_planes_A": 3.41}, "largest_force_eV_per_A": 0.012, "structure_from_learned_potential": {"cell_A": [[0.0, 10.009, 0.0], [-8.668, -5.004, 0.0], [0.0, 0.0, 32.583]], "symbols": ["Mo", "N", "Si", "N", "N", "Si", "N", "Mo", "N", "Si", "N", "N", "Si", "N", "Mo", "N", "Si", "N", "N", "Si", "N", "Mo", "N", "Si", "N", "N", "Si", "N", "Mo", "N", "Si", "N", "N", "Si", "N", "Mo", "N", "Si", "N", "N", "Si", "N", "Mo", "N", "Si", "N", "N", "Si", "N", "Mo", "N", "Si", "N", "N", "Si", "N", "Mo", "N", "Si", "N", "N", "Si", "N", "Mo", "N", "Si", "N", "N", "Si", "N", "Mo", "N", "Si", "N", "N", "Si", "N", "Mo", "N", "Si", "N", "N", "Si", "N", "Os", "Os", "Os", "Os", "Os", "Os", "Os", "Os", "Os", "Os", "Os", "Os", "Os", "Os", "Os", "Os", "Os", "Os", "Os", "Os", "Os", "Os", "Os", "Os", "Os", "Os", "Os", "Os", "Os", "Os", "Os", "Os", "Os", "Os", "Os", "Os", "Os", "Os", "Os", "Os", "Os", "Os", "Os", "Os", "Os", "Os", "Os", "Os", "Os", "Os", "Os", "Os", "Os", "Os", "Os", "Os", "Os", "Os", "Os", "Os", "Os", "Os", "Os", "Os", "Os"], "positions_A": [[-10.598, 2.431, 22.084], [-10.6, 4.101, 23.343], [-10.599, 4.098, 25.078], [-9.154, 3.265, 25.583], [-10.598, 4.103, 20.822], [-10.598, 4.1, 19.098], [-9.152, 3.263, 18.608], [-7.71, 2.43, 22.086], [-7.71, 4.099, 23.344], [-7.71, 4.098, 25.079], [-6.264, 3.265, 25.582], [-7.709, 4.098, 20.825], [-7.709, 4.098, 19.102], [-6.264, 3.271, 18.597], [-9.154, 4.933, 22.085], [-9.156, 6.602, 23.341], [-9.155, 6.601, 25.076], [-7.71, 5.768, 25.582], [-9.157, 6.6, 20.816], [-9.156, 6.597, 19.091], [-7.708, 5.764, 18.605], [-10.6, 7.435, 22.078], [-10.6, 9.103, 23.338], [-10.599, 9.103, 25.074], [-9.154, 8.27, 25.58], [-10.6, 9.102, 20.807], [-10.595, 9.101, 19.081], [-9.152, 8.26, 18.581], [-6.263, 4.931, 22.084], [-6.265, 6.601, 23.343], [-6.265, 6.601, 25.078], [-4.82, 5.767, 25.581], [-6.263, 6.598, 20.823], [-6.262, 6.599, 19.101], [-4.811, 5.773, 18.594], [-7.71, 7.433, 22.082], [-7.712, 9.103, 23.342], [-7.71, 9.103, 25.077], [-6.265, 8.27, 25.582], [-7.714, 9.1, 20.819], [-7.708, 9.098, 19.096], [-6.262, 8.264, 18.608], [-9.155, 9.935, 22.081], [-9.156, 11.605, 23.343], [-9.154, 11.605, 25.078], [-7.709, 10.771, 25.582], [-9.155, 11.606, 20.822], [-9.15, 11.604, 19.099], [-7.707, 10.767, 18.604], [-3.374, 4.932, 22.079], [-3.376, 6.601, 23.342], [-3.376, 6.6, 25.077], [-1.931, 5.766, 25.581], [-3.371, 6.602, 20.819], [-3.368, 6.603, 19.095], [-1.921, 5.766, 18.586], [-4.819, 7.435, 22.084], [-4.821, 9.105, 23.342], [-4.82, 9.103, 25.078], [-3.376, 8.269, 25.582], [-4.822, 9.107, 20.824], [-4.82, 9.104, 19.103], [-3.374, 8.273, 18.608], [-6.267, 9.937, 22.084], [-6.265, 11.606, 23.342], [-6.265, 11.605, 25.077], [-4.819, 10.772, 25.581], [-6.268, 11.608, 20.82], [-6.266, 11.608, 19.096], [-4.827, 10.774, 18.596], [-3.376, 9.94, 22.082], [-3.376, 11.607, 23.339], [-3.376, 11.605, 25.075], [-1.931, 10.772, 25.581], [-3.377, 11.61, 20.81], [-3.379, 11.608, 19.083], [-1.937, 10.77, 18.586], [-4.82, 12.44, 22.08], [-4.819, 14.108, 23.34], [-4.82, 14.107, 25.075], [-3.375, 13.274, 25.579], [-4.817, 14.108, 20.812], [-4.816, 14.112, 19.087], [-3.375, 13.278, 18.563], [0.008, 0.003, 15.468], [-0.656, 2.707, 15.483], [-2.653, 0.765, 15.478], [-4.664, -1.16, 15.466], [-6.668, -3.072, 15.468], [-1.341, 5.399, 15.479], [-3.337, 3.457, 15.492], [-5.326, 1.53, 15.473], [-7.328, -0.376, 15.469], [-2.003, 8.082, 15.468], [-4.015, 6.157, 15.476], [-6.003, 4.228, 15.471], [-8.002, 2.309, 15.466], [-1.556, -0.385, 13.402], [-2.222, 2.31, 13.402], [-4.223, 0.385, 13.402], [-6.223, -1.54, 13.402], [-8.223, -3.465, 13.402], [-2.889, 5.004, 13.402], [-4.89, 3.08, 13.402], [-6.89, 1.155, 13.402], [-0.222, 4.234, 13.402], [-3.556, 7.699, 13.402], [-5.556, 5.774, 13.402], [-7.557, 3.85, 13.402], [-0.889, 6.929, 13.402], [0.0, 0.0, 11.238], [-0.667, 2.695, 11.238], [-2.667, 0.77, 11.238], [-4.667, -1.155, 11.238], [-6.668, -3.08, 11.238], [-1.334, 5.389, 11.238], [-3.334, 3.465, 11.238], [-5.334, 1.54, 11.238], [-7.334, -0.385, 11.238], [-2.0, 8.084, 11.238], [-4.0, 6.159, 11.238], [-6.001, 4.234, 11.238], [-8.001, 2.31, 11.238], [-1.556, -0.385, 9.068], [-2.222, 2.31, 9.068], [-4.223, 0.385, 9.068], [-6.223, -1.54, 9.068], [-8.223, -3.465, 9.068], [-2.889, 5.004, 9.068], [-4.89, 3.08, 9.068], [-6.89, 1.155, 9.068], [-0.222, 4.234, 9.068], [-3.556, 7.699, 9.068], [-5.556, 5.774, 9.068], [-7.557, 3.85, 9.068], [-0.889, 6.929, 9.068], [0.0, 0.0, 7.0], [-0.667, 2.695, 7.0], [-2.667, 0.77, 7.0], [-4.667, -1.155, 7.0], [-6.668, -3.08, 7.0], [-1.334, 5.389, 7.0], [-3.334, 3.465, 7.0], [-5.334, 1.54, 7.0], [-7.334, -0.385, 7.0], [-2.0, 8.084, 7.0], [-4.0, 6.159, 7.0], [-6.001, 4.234, 7.0], [-8.001, 2.31, 7.0]]}, "structure_after_dft": {"cell_A": [[0.0, 10.009, 0.0], [-8.668, -5.004, 0.0], [0.0, 0.0, 32.583]], "symbols": ["Mo", "N", "Si", "N", "N", "Si", "N", "Mo", "N", "Si", "N", "N", "Si", "N", "Mo", "N", "Si", "N", "N", "Si", "N", "Mo", "N", "Si", "N", "N", "Si", "N", "Mo", "N", "Si", "N", "N", "Si", "N", "Mo", "N", "Si", "N", "N", "Si", "N", "Mo", "N", "Si", "N", "N", "Si", "N", "Mo", "N", "Si", "N", "N", "Si", "N", "Mo", "N", "Si", "N", "N", "Si", "N", "Mo", "N", "Si", "N", "N", "Si", "N", "Mo", "N", "Si", "N", "N", "Si", "N", "Mo", "N", "Si", "N", "N", "Si", "N", "Os", "Os", "Os", "Os", "Os", "Os", "Os", "Os", "Os", "Os", "Os", "Os", "Os", "Os", "Os", "Os", "Os", "Os", "Os", "Os", "Os", "Os", "Os", "Os", "Os", "Os", "Os", "Os", "Os", "Os", "Os", "Os", "Os", "Os", "Os", "Os", "Os", "Os", "Os", "Os", "Os", "Os", "Os", "Os", "Os", "Os", "Os", "Os", "Os", "Os", "Os", "Os", "Os", "Os", "Os", "Os", "Os", "Os", "Os", "Os", "Os", "Os", "Os", "Os", "Os"], "positions_A": [[-10.604, 2.427, 22.179], [-10.604, 4.096, 23.423], [-10.604, 4.095, 25.157], [-9.159, 3.261, 25.654], [-10.604, 4.096, 20.934], [-10.605, 4.096, 19.201], [-9.159, 3.261, 18.714], [-7.715, 2.427, 22.179], [-7.714, 4.095, 23.424], [-7.715, 4.095, 25.158], [-6.27, 3.261, 25.654], [-7.714, 4.095, 20.936], [-7.715, 4.095, 19.202], [-6.27, 3.264, 18.71], [-9.159, 4.929, 22.179], [-9.16, 6.597, 23.422], [-9.16, 6.597, 25.157], [-7.715, 5.763, 25.654], [-9.16, 6.596, 20.932], [-9.161, 6.595, 19.197], [-7.715, 5.762, 18.712], [-10.604, 7.431, 22.176], [-10.604, 9.099, 23.422], [-10.604, 9.099, 25.156], [-9.16, 8.266, 25.653], [-10.604, 9.099, 20.929], [-10.603, 9.098, 19.193], [-9.16, 8.261, 18.702], [-6.269, 4.929, 22.178], [-6.27, 6.597, 23.423], [-6.27, 6.597, 25.157], [-4.825, 5.763, 25.653], [-6.269, 6.596, 20.934], [-6.269, 6.596, 19.201], [-4.821, 5.766, 18.708], [-7.715, 7.43, 22.178], [-7.715, 9.099, 23.422], [-7.715, 9.099, 25.157], [-6.27, 8.266, 25.653], [-7.716, 9.098, 20.933], [-7.715, 9.097, 19.2], [-6.27, 8.264, 18.715], [-9.16, 9.933, 22.177], [-9.16, 11.601, 23.423], [-9.159, 11.602, 25.157], [-7.715, 10.768, 25.654], [-9.159, 11.601, 20.934], [-9.158, 11.601, 19.2], [-7.714, 10.765, 18.712], [-3.38, 4.929, 22.177], [-3.38, 6.597, 23.422], [-3.381, 6.597, 25.157], [-1.936, 5.763, 25.653], [-3.378, 6.597, 20.933], [-3.378, 6.598, 19.199], [-1.932, 5.762, 18.704], [-4.825, 7.431, 22.178], [-4.826, 9.1, 23.423], [-4.825, 9.1, 25.157], [-3.381, 8.265, 25.653], [-4.826, 9.101, 20.934], [-4.826, 9.101, 19.202], [-3.381, 8.267, 18.713], [-6.271, 9.934, 22.178], [-6.27, 11.602, 23.423], [-6.27, 11.602, 25.157], [-4.825, 10.768, 25.653], [-6.271, 11.603, 20.934], [-6.272, 11.603, 19.2], [-4.829, 10.77, 18.709], [-3.381, 9.935, 22.178], [-3.381, 11.602, 23.422], [-3.381, 11.602, 25.156], [-1.936, 10.768, 25.653], [-3.381, 11.604, 20.93], [-3.383, 11.603, 19.195], [-1.94, 10.767, 18.705], [-4.825, 12.436, 22.177], [-4.825, 14.104, 23.422], [-4.825, 14.104, 25.157], [-3.381, 13.27, 25.653], [-4.824, 14.104, 20.931], [-4.824, 14.106, 19.196], [-3.381, 13.272, 18.696], [0.002, 0.003, 15.296], [-0.662, 2.702, 15.304], [-2.661, 0.766, 15.301], [-4.667, -1.159, 15.292], [-6.669, -3.073, 15.294], [-1.338, 5.393, 15.302], [-3.335, 3.462, 15.308], [-5.328, 1.532, 15.298], [-7.33, -0.381, 15.295], [-2.004, 8.081, 15.295], [-4.011, 6.158, 15.298], [-6.004, 4.232, 15.298], [-8.0, 2.309, 15.295], [-1.556, -0.385, 13.249], [-2.222, 2.31, 13.249], [-4.223, 0.385, 13.249], [-6.223, -1.54, 13.249], [-8.223, -3.465, 13.249], [-2.889, 5.004, 13.249], [-4.89, 3.08, 13.249], [-6.89, 1.155, 13.249], [-0.222, 4.234, 13.249], [-3.556, 7.699, 13.249], [-5.556, 5.774, 13.249], [-7.557, 3.85, 13.249], [-0.889, 6.929, 13.249], [0.0, 0.0, 11.095], [-0.667, 2.695, 11.095], [-2.667, 0.77, 11.095], [-4.667, -1.155, 11.095], [-6.668, -3.08, 11.095], [-1.334, 5.389, 11.095], [-3.334, 3.465, 11.095], [-5.334, 1.54, 11.095], [-7.334, -0.385, 11.095], [-2.0, 8.084, 11.095], [-4.0, 6.159, 11.095], [-6.001, 4.234, 11.095], [-8.001, 2.31, 11.095], [-1.556, -0.385, 8.942], [-2.222, 2.31, 8.942], [-4.223, 0.385, 8.942], [-6.223, -1.54, 8.942], [-8.223, -3.465, 8.942], [-2.889, 5.004, 8.942], [-4.89, 3.08, 8.942], [-6.89, 1.155, 8.942], [-0.222, 4.234, 8.942], [-3.556, 7.699, 8.942], [-5.556, 5.774, 8.942], [-7.557, 3.85, 8.942], [-0.889, 6.929, 8.942], [0.0, 0.0, 6.893], [-0.667, 2.695, 6.893], [-2.667, 0.77, 6.893], [-4.667, -1.155, 6.893], [-6.668, -3.08, 6.893], [-1.334, 5.389, 6.893], [-3.334, 3.465, 6.893], [-5.334, 1.54, 6.893], [-7.334, -0.385, 6.893], [-2.0, 8.084, 6.893], [-4.0, 6.159, 6.893], [-6.001, 4.234, 6.893], [-8.001, 2.31, 6.893]]}}, {"contact_thickness": "6 planes", "contact_strains": [0.0164, 0.0164], "area_A2": 86.75, "weight": 0.5, "values": {"electron_barrier_eV": 1.085, "hole_barrier_eV": 1.292, "work_function_of_slab_underside_eV": 5.423, "vacuum_level_change_on_adding_sheet_eV": -0.845, "rigid_work_of_separation_J_per_m2": 0.442, "spacing_between_outer_planes_A": 3.463}, "largest_force_eV_per_A": 0.007, "structure_from_learned_potential": {"cell_A": [[0.0, 10.009, 0.0], [-8.668, -5.004, 0.0], [0.0, 0.0, 34.736]], "symbols": ["Mo", "N", "Si", "N", "N", "Si", "N", "Mo", "N", "Si", "N", "N", "Si", "N", "Mo", "N", "Si", "N", "N", "Si", "N", "Mo", "N", "Si", "N", "N", "Si", "N", "Mo", "N", "Si", "N", "N", "Si", "N", "Mo", "N", "Si", "N", "N", "Si", "N", "Mo", "N", "Si", "N", "N", "Si", "N", "Mo", "N", "Si", "N", "N", "Si", "N", "Mo", "N", "Si", "N", "N", "Si", "N", "Mo", "N", "Si", "N", "N", "Si", "N", "Mo", "N", "Si", "N", "N", "Si", "N", "Mo", "N", "Si", "N", "N", "Si", "N", "Os", "Os", "Os", "Os", "Os", "Os", "Os", "Os", "Os", "Os", "Os", "Os", "Os", "Os", "Os", "Os", "Os", "Os", "Os", "Os", "Os", "Os", "Os", "Os", "Os", "Os", "Os", "Os", "Os", "Os", "Os", "Os", "Os", "Os", "Os", "Os", "Os", "Os", "Os", "Os", "Os", "Os", "Os", "Os", "Os", "Os", "Os", "Os", "Os", "Os", "Os", "Os", "Os", "Os", "Os", "Os", "Os", "Os", "Os", "Os", "Os", "Os", "Os", "Os", "Os", "Os", "Os", "Os", "Os", "Os", "Os", "Os", "Os", "Os", "Os", "Os", "Os", "Os"], "positions_A": [[-10.598, 2.431, 24.237], [-10.6, 4.1, 25.496], [-10.6, 4.098, 27.231], [-9.154, 3.264, 27.736], [-10.598, 4.103, 22.975], [-10.598, 4.099, 21.251], [-9.153, 3.263, 20.761], [-7.71, 2.429, 24.239], [-7.71, 4.099, 25.497], [-7.71, 4.098, 27.232], [-6.264, 3.265, 27.735], [-7.709, 4.098, 22.978], [-7.709, 4.098, 21.255], [-6.264, 3.27, 20.75], [-9.154, 4.932, 24.238], [-9.156, 6.602, 25.494], [-9.155, 6.601, 27.229], [-7.71, 5.767, 27.735], [-9.157, 6.599, 22.969], [-9.156, 6.596, 21.244], [-7.708, 5.763, 20.758], [-10.6, 7.434, 24.231], [-10.6, 9.102, 25.491], [-10.599, 9.102, 27.227], [-9.155, 8.269, 27.733], [-10.6, 9.102, 22.96], [-10.596, 9.1, 21.234], [-9.152, 8.26, 20.734], [-6.263, 4.931, 24.237], [-6.265, 6.6, 25.496], [-6.266, 6.6, 27.231], [-4.82, 5.766, 27.734], [-6.263, 6.598, 22.976], [-6.262, 6.599, 21.253], [-4.812, 5.773, 20.747], [-7.71, 7.432, 24.235], [-7.712, 9.102, 25.494], [-7.71, 9.102, 27.23], [-6.265, 8.269, 27.735], [-7.714, 9.1, 22.972], [-7.708, 9.097, 21.248], [-6.263, 8.264, 20.76], [-9.156, 9.935, 24.234], [-9.156, 11.604, 25.496], [-9.155, 11.604, 27.231], [-7.709, 10.771, 27.735], [-9.156, 11.605, 22.975], [-9.15, 11.603, 21.252], [-7.708, 10.766, 20.757], [-3.374, 4.931, 24.232], [-3.376, 6.601, 25.494], [-3.376, 6.6, 27.23], [-1.931, 5.766, 27.734], [-3.372, 6.602, 22.972], [-3.369, 6.602, 21.248], [-1.922, 5.766, 20.739], [-4.819, 7.434, 24.237], [-4.821, 9.104, 25.495], [-4.821, 9.102, 27.23], [-3.376, 8.268, 27.735], [-4.822, 9.106, 22.977], [-4.821, 9.104, 21.256], [-3.374, 8.273, 20.761], [-6.267, 9.937, 24.236], [-6.266, 11.605, 25.495], [-6.265, 11.605, 27.23], [-4.82, 10.772, 27.734], [-6.268, 11.608, 22.973], [-6.266, 11.607, 21.249], [-4.827, 10.774, 20.748], [-3.376, 9.939, 24.235], [-3.377, 11.607, 25.492], [-3.376, 11.605, 27.228], [-1.931, 10.772, 27.734], [-3.377, 11.61, 22.962], [-3.379, 11.608, 21.236], [-1.937, 10.77, 20.739], [-4.82, 12.44, 24.233], [-4.819, 14.107, 25.493], [-4.82, 14.107, 27.228], [-3.375, 13.273, 27.732], [-4.817, 14.108, 22.965], [-4.817, 14.111, 21.24], [-3.375, 13.277, 20.716], [0.008, 0.003, 17.618], [-0.655, 2.707, 17.633], [-2.653, 0.765, 17.628], [-4.664, -1.16, 17.616], [-6.668, -3.072, 17.617], [-1.341, 5.399, 17.629], [-3.337, 3.457, 17.641], [-5.326, 1.53, 17.624], [-7.328, -0.376, 17.619], [-2.003, 8.082, 17.618], [-4.015, 6.157, 17.626], [-6.003, 4.228, 17.621], [-8.002, 2.309, 17.616], [-1.556, -0.385, 15.553], [-2.222, 2.31, 15.553], [-4.223, 0.385, 15.553], [-6.223, -1.54, 15.553], [-8.223, -3.465, 15.553], [-2.889, 5.004, 15.553], [-4.89, 3.08, 15.553], [-6.89, 1.155, 15.553], [-0.222, 4.234, 15.553], [-3.556, 7.699, 15.553], [-5.556, 5.774, 15.553], [-7.557, 3.85, 15.553], [-0.889, 6.929, 15.553], [0.0, 0.0, 13.384], [-0.667, 2.695, 13.384], [-2.667, 0.77, 13.384], [-4.667, -1.155, 13.384], [-6.668, -3.08, 13.384], [-1.334, 5.389, 13.384], [-3.334, 3.465, 13.384], [-5.334, 1.54, 13.384], [-7.334, -0.385, 13.384], [-2.0, 8.084, 13.384], [-4.0, 6.159, 13.384], [-6.001, 4.234, 13.384], [-8.001, 2.31, 13.384], [-1.556, -0.385, 11.24], [-2.222, 2.31, 11.24], [-4.223, 0.385, 11.24], [-6.223, -1.54, 11.24], [-8.223, -3.465, 11.24], [-2.889, 5.004, 11.24], [-4.89, 3.08, 11.24], [-6.89, 1.155, 11.24], [-0.222, 4.234, 11.24], [-3.556, 7.699, 11.24], [-5.556, 5.774, 11.24], [-7.557, 3.85, 11.24], [-0.889, 6.929, 11.24], [0.0, 0.0, 9.068], [-0.667, 2.695, 9.068], [-2.667, 0.77, 9.068], [-4.667, -1.155, 9.068], [-6.668, -3.08, 9.068], [-1.334, 5.389, 9.068], [-3.334, 3.465, 9.068], [-5.334, 1.54, 9.068], [-7.334, -0.385, 9.068], [-2.0, 8.084, 9.068], [-4.0, 6.159, 9.068], [-6.001, 4.234, 9.068], [-8.001, 2.31, 9.068], [-1.556, -0.385, 7.0], [-2.222, 2.31, 7.0], [-4.223, 0.385, 7.0], [-6.223, -1.54, 7.0], [-8.223, -3.465, 7.0], [-2.889, 5.004, 7.0], [-4.89, 3.08, 7.0], [-6.89, 1.155, 7.0], [-0.222, 4.234, 7.0], [-3.556, 7.699, 7.0], [-5.556, 5.774, 7.0], [-7.557, 3.85, 7.0], [-0.889, 6.929, 7.0]]}, "structure_after_dft": {"cell_A": [[0.0, 10.009, 0.0], [-8.668, -5.004, 0.0], [0.0, 0.0, 34.736]], "symbols": ["Mo", "N", "Si", "N", "N", "Si", "N", "Mo", "N", "Si", "N", "N", "Si", "N", "Mo", "N", "Si", "N", "N", "Si", "N", "Mo", "N", "Si", "N", "N", "Si", "N", "Mo", "N", "Si", "N", "N", "Si", "N", "Mo", "N", "Si", "N", "N", "Si", "N", "Mo", "N", "Si", "N", "N", "Si", "N", "Mo", "N", "Si", "N", "N", "Si", "N", "Mo", "N", "Si", "N", "N", "Si", "N", "Mo", "N", "Si", "N", "N", "Si", "N", "Mo", "N", "Si", "N", "N", "Si", "N", "Mo", "N", "Si", "N", "N", "Si", "N", "Os", "Os", "Os", "Os", "Os", "Os", "Os", "Os", "Os", "Os", "Os", "Os", "Os", "Os", "Os", "Os", "Os", "Os", "Os", "Os", "Os", "Os", "Os", "Os", "Os", "Os", "Os", "Os", "Os", "Os", "Os", "Os", "Os", "Os", "Os", "Os", "Os", "Os", "Os", "Os", "Os", "Os", "Os", "Os", "Os", "Os", "Os", "Os", "Os", "Os", "Os", "Os", "Os", "Os", "Os", "Os", "Os", "Os", "Os", "Os", "Os", "Os", "Os", "Os", "Os", "Os", "Os", "Os", "Os", "Os", "Os", "Os", "Os", "Os", "Os", "Os", "Os", "Os"], "positions_A": [[-10.604, 2.428, 24.357], [-10.604, 4.096, 25.601], [-10.604, 4.096, 27.336], [-9.16, 3.262, 27.832], [-10.604, 4.097, 23.112], [-10.605, 4.096, 21.378], [-9.159, 3.262, 20.892], [-7.715, 2.428, 24.357], [-7.714, 4.096, 25.602], [-7.715, 4.096, 27.336], [-6.27, 3.262, 27.832], [-7.714, 4.095, 23.114], [-7.715, 4.096, 21.38], [-6.27, 3.264, 20.888], [-9.159, 4.93, 24.357], [-9.16, 6.598, 25.601], [-9.16, 6.598, 27.335], [-7.715, 5.764, 27.832], [-9.16, 6.597, 23.11], [-9.161, 6.596, 21.376], [-7.715, 5.763, 20.89], [-10.604, 7.432, 24.355], [-10.604, 9.1, 25.6], [-10.604, 9.1, 27.335], [-9.16, 8.266, 27.832], [-10.604, 9.099, 23.107], [-10.603, 9.099, 21.372], [-9.16, 8.262, 20.88], [-6.269, 4.929, 24.356], [-6.27, 6.598, 25.601], [-6.27, 6.598, 27.336], [-4.826, 5.764, 27.832], [-6.269, 6.597, 23.112], [-6.269, 6.597, 21.379], [-4.822, 5.766, 20.886], [-7.715, 7.431, 24.356], [-7.715, 9.1, 25.601], [-7.715, 9.1, 27.336], [-6.27, 8.266, 27.832], [-7.716, 9.099, 23.111], [-7.715, 9.098, 21.377], [-6.27, 8.265, 20.891], [-9.16, 9.934, 24.356], [-9.16, 11.602, 25.601], [-9.159, 11.602, 27.336], [-7.715, 10.768, 27.832], [-9.16, 11.602, 23.112], [-9.158, 11.602, 21.378], [-7.714, 10.766, 20.889], [-3.38, 4.93, 24.355], [-3.38, 6.598, 25.601], [-3.381, 6.598, 27.336], [-1.936, 5.764, 27.832], [-3.379, 6.598, 23.111], [-3.378, 6.599, 21.377], [-1.933, 5.763, 20.882], [-4.825, 7.432, 24.356], [-4.826, 9.1, 25.601], [-4.825, 9.1, 27.336], [-3.381, 8.266, 27.832], [-4.826, 9.101, 23.112], [-4.826, 9.101, 21.379], [-3.381, 8.268, 20.89], [-6.271, 9.934, 24.356], [-6.27, 11.602, 25.601], [-6.27, 11.602, 27.336], [-4.825, 10.768, 27.832], [-6.271, 11.603, 23.112], [-6.272, 11.604, 21.378], [-4.829, 10.771, 20.886], [-3.381, 9.935, 24.356], [-3.381, 11.603, 25.6], [-3.381, 11.602, 27.335], [-1.936, 10.768, 27.832], [-3.381, 11.604, 23.108], [-3.383, 11.604, 21.373], [-1.94, 10.768, 20.883], [-4.826, 12.437, 24.355], [-4.824, 14.105, 25.6], [-4.825, 14.104, 27.335], [-3.381, 13.27, 27.831], [-4.824, 14.105, 23.11], [-4.824, 14.106, 21.374], [-3.381, 13.272, 20.875], [0.002, 0.002, 17.422], [-0.663, 2.701, 17.428], [-2.662, 0.766, 17.426], [-4.667, -1.158, 17.419], [-6.668, -3.076, 17.42], [-1.337, 5.393, 17.427], [-3.335, 3.462, 17.432], [-5.33, 1.534, 17.424], [-7.331, -0.382, 17.421], [-2.003, 8.082, 17.421], [-4.008, 6.158, 17.424], [-6.004, 4.232, 17.423], [-8.001, 2.309, 17.42], [-1.556, -0.385, 15.372], [-2.222, 2.31, 15.372], [-4.223, 0.385, 15.372], [-6.223, -1.54, 15.372], [-8.223, -3.465, 15.372], [-2.889, 5.004, 15.372], [-4.89, 3.08, 15.372], [-6.89, 1.155, 15.372], [-0.222, 4.234, 15.372], [-3.556, 7.699, 15.372], [-5.556, 5.774, 15.372], [-7.557, 3.85, 15.372], [-0.889, 6.929, 15.372], [0.0, 0.0, 13.243], [-0.667, 2.695, 13.243], [-2.667, 0.77, 13.243], [-4.667, -1.155, 13.243], [-6.668, -3.08, 13.243], [-1.334, 5.389, 13.243], [-3.334, 3.465, 13.243], [-5.334, 1.54, 13.243], [-7.334, -0.385, 13.243], [-2.0, 8.084, 13.243], [-4.0, 6.159, 13.243], [-6.001, 4.234, 13.243], [-8.001, 2.31, 13.243], [-1.556, -0.385, 11.072], [-2.222, 2.31, 11.072], [-4.223, 0.385, 11.072], [-6.223, -1.54, 11.072], [-8.223, -3.465, 11.072], [-2.889, 5.004, 11.072], [-4.89, 3.08, 11.072], [-6.89, 1.155, 11.072], [-0.222, 4.234, 11.072], [-3.556, 7.699, 11.072], [-5.556, 5.774, 11.072], [-7.557, 3.85, 11.072], [-0.889, 6.929, 11.072], [0.0, 0.0, 8.942], [-0.667, 2.695, 8.942], [-2.667, 0.77, 8.942], [-4.667, -1.155, 8.942], [-6.668, -3.08, 8.942], [-1.334, 5.389, 8.942], [-3.334, 3.465, 8.942], [-5.334, 1.54, 8.942], [-7.334, -0.385, 8.942], [-2.0, 8.084, 8.942], [-4.0, 6.159, 8.942], [-6.001, 4.234, 8.942], [-8.001, 2.31, 8.942], [-1.556, -0.385, 6.891], [-2.222, 2.31, 6.891], [-4.223, 0.385, 6.891], [-6.223, -1.54, 6.891], [-8.223, -3.465, 6.891], [-2.889, 5.004, 6.891], [-4.89, 3.08, 6.891], [-6.89, 1.155, 6.891], [-0.222, 4.234, 6.891], [-3.556, 7.699, 6.891], [-5.556, 5.774, 6.891], [-7.557, 3.85, 6.891], [-0.889, 6.929, 6.891]]}}], "run_times": ["starting structure from the learned potential PET-MAD, 2 runs (149 to 162 atoms): 110 to 136 s each on 16 vCPUs (AMD EPYC).", "r²SCAN+rVV10 relaxation in our DFT code, 2 runs (149 to 162 atoms): 1,026 to 1,188 s each on 60 vCPUs (AMD EPYC, Intel Xeon).", "r²SCAN+rVV10 single point in our DFT code, 2 runs (149 to 162 atoms): 407 to 731 s each on 60 vCPUs (Intel Xeon).", "r²SCAN+rVV10 single points on the whole and its two parts in our DFT code, 2 runs (149 to 162 atoms): 221 to 262 s each on 60 vCPUs (Intel Xeon)."]}